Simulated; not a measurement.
{"fragment": "Rh(C2H4)Cl2", "formula": "RhC2H4Cl2", "face": "RhAl(110)", "about": "Part of a network of reactions for the thermal atomic layer deposition of RhAl on itself. The slab was cut from the crystal at rev-vdW-DF2's lattice (a = 2.990 Å), and is 6.4 Å thick, with its lowest 50% of atoms held and Al and Rh outermost. In rev-vdW-DF2 it had the lowest surface energy of 8 endings of 5 low-index faces that aren't polar, each in its smallest cell, at chemical potentials midway between those of the film's equilibria with its two neighbouring solids. In rev-vdW-DF2's tests of this slab with Cl, CO and an adatom, a finer k-mesh than the energies' moved an energy of adsorption by up to 0.04 eV (2.3%), a wider cell (where the site was the same) by 0.009 eV (0.5%), and more held layers by 0.06 eV (3.7%), where the percentages are of those energies' mean size.", "method": "Plane-wave PAW DFT. rev-vdW-DF2 made the structures and vibrations, from starts that learned potentials proposed, and r²SCAN+rVV10, optB88-vdW and RPBE are single points on those structures. optB88-vdW is close kin to rev-vdW-DF2, so their agreement shows little, and RPBE has no dispersion, so it binds large fragments too weakly. A star marks what is adsorbed. Each fragment is alone in its cell on a clean face, where a film that grows is crowded and rough. Energies are electronic, with no zero-point energy unless they say so. The slab is Al32Rh32, with its lowest 32 atoms held, in a cell of 1.01 nm² by 25 Å, with a dipole correction. Its k-mesh is 2×2 shifted for structures and 3×3 for energies, which are extrapolated from a Gaussian smearing of 0.2 eV. Each energy had a search for lower electronic states. rev-vdW-DF2's also tested for a magnet, and the other methods have spin only where it found one. Free molecules and solids were relaxed in rev-vdW-DF2 too, in cells and meshes of their own, and each method has one cutoff for them and the slab. Atoms count as bonded within 1.22 times the sum of their covalent radii plus 0.1 Å, and hollows of different stacking aren't told apart. Wavenumbers are with the slab held still, so by the reduced mass the stretch of a bond to one of its atoms is too low, by up to about half where that atom is much the lighter.", "search": "The learned potential PET-MAD relaxed 112 starts, which were made by docking it at random sites. It then tried 96 changes to the lowest. Another learned potential relaxed 144 more starts. DFT relaxed 5 of the proposed structures.", "known_errors": ["Against 9 binding energies of H, O and small molecules on Ru, Rh and Ir, derived from measurements, the mean absolute error was 0.33 eV (29% of the mean size) in rev-vdW-DF2, 0.49 (43%) in r²SCAN+rVV10, 0.33 (29%) in optB88-vdW and 0.29 (25%) in RPBE. In rev-vdW-DF2, all of them were too strong. RPBE's error is mostly that of NH₃ and two alkanes, which it binds too weakly or not at all. In rev-vdW-DF2, 7 differences between them of over 0.2 eV (0.61 on average) were 25% off, and 100% had the right sign. So rev-vdW-DF2 missed our pass mark (0.2 eV and 25%, with differences under 50% off and 85% right in sign). Trends between faces are barely tested. No measured case had a halogen, a precursor or a large ligand, or was on Mo or a compound.", "In all 26 whole reactions that were checked against tabulated enthalpies (of metal halides, carbonyls and RuO₄), all four methods put the way from the gaseous precursor to the film too far uphill, by a mean 1.6 to 1.9 eV a molecule (47% to 57% of the mean size). Their spread doesn't show this error, and how it's shared among the steps is unknown.", "A random 75 early fragments were searched again, about three times as hard and from another seed. In rev-vdW-DF2 that found a state over 0.1 eV lower (3% of a mean formation energy) in 6 of them, by at most 0.8 eV. The larger ones among them had had about 50 to 65 starts on PET-MAD, where later ones have 112."], "first_starts_that_became_something_else_on_PET-MAD": {"Rh(C2H4)Cl* + Cl*": 58, "RhH(CH2CH)Cl* + Cl*": 1, "Rh(C2H4)* + 2 Cl*": 1, "Rh(CH2CH)Cl* + Cl* + H*": 1}, "formation_energy_eV": {"reaction": "Rh(solid) + 2 CH4(g) + 2 HCl(g) → Rh(C2H4)Cl2* + 3 H2(g)", "rev-vdW-DF2": 0.01, "r²SCAN+rVV10": -0.13, "optB88-vdW": -0.14, "RPBE": 1.38, "range": "1.52 eV, 366% of their mean size (0.15 eV without RPBE)", "signs": "differ, but only by RPBE's"}, "in_rev-vdW-DF2": {"bonded": "Rh to 2 Al and 2 Rh; Cl to 1 Al and 1 Rh (×2)", "bonds_to_the_slab_Å": {"Rh1–Al(s)": [2.47, 2.57], "Rh1–Rh(s)": [2.9, 3.14], "Cl8–Al(s)": [2.52], "Cl8–Rh(s)": [2.64], "Cl9–Rh(s)": [2.54], "Cl9–Al(s)": [2.84]}, "own_bonds_Å": {"Rh1–C2": 2.22, "C2–H3": 1.09, "C2–H4": 1.09, "Rh1–C5": 2.21, "C2–C5": 1.39, "C5–H6": 1.09, "C5–H7": 1.09, "Rh1–Cl8": 2.42, "Rh1–Cl9": 2.39}, "bader_charge_e": -1.24, "bader_charges_e": {"Rh1": -0.23, "C2": -0.08, "H3": 0.04, "H4": 0.04, "C5": -0.1, "H6": 0.05, "H7": 0.05, "Cl8": -0.56, "Cl9": -0.47}, "work_function_eV": {"clean": 5.05, "with_it": 4.65}, "d_band_centre_of_the_bonded_atoms_when_clean_eV": -1.61, "largest_move_of_a_slab_atom_Å": 0.13, "wavenumbers_cm-1": "40 61 62 86 131 138 142 153 199 207 223 265 307 394 611 798 924 929 939 1184 1233 1414 1501 3028 3034 3105 3126", "poses_and_their_eV_above_it_on_the_structures_mesh": [["Rh to 2 Al and 2 Rh; Cl to 1 Al and 1 Rh (×2)", 0.0], ["Rh to 1 Al and 1 Rh; Cl to 1 Al and 1 Rh (×2)", 0.04]], "structure_Å": "Rh1 0.00 0.00 1.92; C2 0.66 -1.74 3.15; H3 1.71 -1.92 2.90; H4 -0.03 -2.56 2.95; C5 0.30 -0.69 3.99; H6 -0.68 -0.67 4.48; H7 1.06 -0.05 4.43; Cl8 2.25 0.89 2.08; Cl9 -2.27 -0.70 2.16; Al(s) 0.99 1.30 -0.06; Al(s) -0.63 -1.30 -0.08; Rh(s) -1.55 1.26 -0.18; Rh(s) 1.95 -1.26 -0.19; Rh(s) 3.64 1.15 -0.15; Rh(s) -3.27 -1.14 -0.13"}, "doubts": ["Some of these results are doubtful; see the notes after them."], "notes_on_the_results": {"doubts": ["In DFT 1 of its 5 starts didn't stay whole, and the lowest of those became Rh(C2H4)Cl* + Cl*, so this minimum may be a high and short-lived one, whose energy is no guide to how strongly the face binds it."]}, "run_times": ["a search for a fragment's poses with the learned potential PET-MAD (73 atoms): 495 s on 16 vCPUs (Intel Xeon).", "relaxations with a learned potential, and not DFT (73 atoms): 28 s on one shared H100.", "rev-vdW-DF2 relaxation of a slab, 6 runs (64 to 73 atoms): 21 to 587 s each on 16 vCPUs (AMD EPYC, Intel Xeon).", "rev-vdW-DF2 single point on a slab, with a search for lower electronic states, 4 runs (64 to 73 atoms): 12 to 560 s each on 16 vCPUs (AMD EPYC, Intel Xeon).", "r²SCAN+rVV10 single point on a slab, with a search for lower electronic states, 2 runs (64 to 73 atoms): 72 to 250 s each on 16 vCPUs (AMD EPYC, Intel Xeon).", "optB88-vdW single point on a slab, with a search for lower electronic states, 2 runs (64 to 73 atoms): 21 to 38 s each on 16 vCPUs (AMD EPYC).", "RPBE single point on a slab, with a search for lower electronic states, 2 runs (64 to 73 atoms): 18 to 112 s each on 16 vCPUs (AMD EPYC, Intel Xeon).", "rev-vdW-DF2 force constants of an adsorbate by finite differences in the DFT code, 2 runs (73 atoms): 314 to 1,027 s each on 16 vCPUs (AMD EPYC, Intel Xeon)."]}